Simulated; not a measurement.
{"formula": "NaSb", "space_group": "P2_1/c", "property": "band gap under pressure", "method": {"name": "r²SCAN+rVV10, from cells of slightly less and more volume with the shape and atoms relaxed, at 0 K", "program": "our DFT code", "known_error": "In our tests of r²SCAN on nine mostly stiff crystals without moments, the gap's dE/d ln V was on average 1.0 eV from the measured one and its dE/dP 7 meV per GPa, though a soft crystal's error per GPa can be many times that."}, "notes": ["The slopes leave out spin–orbit coupling, which can change them.", "The remaining notes are on the crystal's structure and ground state.", "Without spin–orbit coupling, a narrow gap in r²SCAN+rVV10 of a compound of Sb, Te, Hg or Tl can be too wide as well as too narrow."], "caution": "Some of these results are doubtful; see the notes after them.", "values": {"gap_slope_with_pressure_meV_per_GPa": 22.5, "gap_slope_with_log_volume_eV": -0.53, "least_direct_gap_slope_with_log_volume_eV": -1.2, "hydrostatic_bulk_modulus_GPa": 23.6}, "structure": {"cell": {"a": 6.731, "b": 6.299, "c": 12.37, "beta": 117.12}, "sites": [["Na", "4e", 0.23, 0.0999, 0.3263], ["Na", "4e", 0.233, 0.6625, 0.5404], ["Sb", "4e", 0.2911, 0.1617, 0.6036], ["Sb", "4e", 0.3049, 0.598, 0.2966]], "relaxed_in": "r²SCAN+rVV10", "starting_structure": "a measured one from the Crystallography Open Database"}, "ground_state": {"method": "r²SCAN+rVV10", "program": "our DFT code", "energy_above_hull_meV_per_atom": 0, "band_gap_eV": 0.69, "band_gap_with_spin_orbit_eV": 0.68, "magnetic_order": "none"}, "notes_on_the_results": {"notes": ["With 2% less and more volume (steps of 0.02 in ln V), and the shape and atoms relaxed, the pressure changes by +0.50 and −0.45 GPa, which is a bulk modulus of 23.6 GPa. Each 1% of volume changes a by 0.38%, b by 0.26% and c by 0.40%, and the angles too.", "The r²SCAN+rVV10 gap changes by +11 meV when squeezed and by −10 meV when stretched, so dE/d ln V is −0.53 eV and dE/dP is 22.5 meV per GPa.", "The least direct gap changes by +24 meV when squeezed and by −24 meV when stretched, so its dE/d ln V is −1.20 eV and its dE/dP is 51.0 meV per GPa.", "A slope of under 1 eV in the volume is within the method's error, so even its sign is unsure.", "The remaining notes are on the crystal's structure and ground state.", "Only estimates put some other structures of this formula higher, so one may still be lower. They rest partly on a stored DFT result in ABINIT's r²SCAN, shifted by a fit to the scale of our DFT code's r²SCAN+rVV10, and partly on a structure that a learned potential relaxed, and DFT didn't."]}, "run_times": {"this_property": ["Our DFT code, r²SCAN+rVV10 relaxation in a fixed cell, 7 runs (16 atoms, 90 k-points): from 16 s (3 steps) to 30 s (5 steps) on 16 vCPUs (AMD EPYC), summing to 2.7 min.", "Our DFT code, r²SCAN+rVV10 single point with band energies, 3 runs (16 atoms, bands at 37 k-points): from 12 s to 13 s (both of those: 48 k-points) on 16 vCPUs (AMD EPYC), summing to 38 s.", "Together these used 53 vCPU-minutes."]}}